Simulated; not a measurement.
{"formula": "La3CoO7", "space_group": "Cmcm", "property": "magnetic ground state among collinear orders", "method": {"name": "r²SCAN+U (U = 2.3 eV on Co)", "program": "dft", "known_error": "On oxides and halides with a U in our tests, it told rightly whether a magnet has a net moment or is an antiferromagnet in 158 of 184, missed measured ordered moments by 0.3 μB on average, and gave an order to 10 of 11 that really have none. Its competing phases and elements may have used any of our builds. Put on one zero, their energies agreed within 0.13 meV per atom in nine of ten, but about one magnetic run in fifty ended in another state."}, "notes": ["The moments are spins alone, and a site's is that within a sphere whose radius is about 0.4 of its atom's shortest bond.", "A label such as O1 counts that element's sites, in the structure's order.", "The polarisation is averaged over about 0.1 eV.", "Moments that are too large can reverse the polarisation's sign, as they do in iron."], "caution": "Some of these results are doubtful; see the notes after them.", "structure": {"cell": {"a": 11.29, "b": 7.21, "c": 7.522}, "sites": [["La", "4a", 0, 0, 0], ["La", "8g", 0.2112, 0.3393, 0.25], ["Co", "4b", 0, 0.5, 0], ["O", "4c", 0, 0.4184, 0.25], ["O", "8g", 0.1304, 0.039, 0.25], ["O", "16h", 0.1189, 0.3261, 0.5428]], "relaxed_in": "r²SCAN+U (U = 2.3 eV on Co)", "starting_structure": "a guess, made by putting other elements into another crystal's structure, and relaxing or resizing it with learned potentials"}, "values": {"magnetic_order": "ferromagnetic", "kind_of_order_is_decided_in_this_method": false, "net_moment_μB_per_formula_unit": 2.12, "magnetisation_T": 0.16, "site_moments_μB": {"Co": 1.83, "O1": -0.12, "O3": 0.06}, "spin_polarisation_at_fermi_level_percent": 1, "list_of_orders": [{"order": "parallel spins", "energy_meV_per_magnetic_atom": 0}, {"order": "spins opposed in none of the Co–Co pairs at 3.76 Å and half at 6.70 Å", "energy_meV_per_magnetic_atom": 1.1}, {"order": "spins opposed in none of the Co–Co pairs at 3.76 Å and all at 6.70 Å", "energy_meV_per_magnetic_atom": 2.7}, {"order": "spins opposed in half of the Co–Co pairs at 3.76 Å and none at 6.70 Å", "energy_meV_per_magnetic_atom": 22}, {"order": "spins opposed in all of the Co–Co pairs at 3.76 Å and all at 6.70 Å", "energy_meV_per_magnetic_atom": 36}]}, "ground_state": {"method": "r²SCAN+U", "program": "dft", "energy_above_hull_meV_per_atom": 124}, "notes_on_the_results": {"notes": ["By their coarse meshes of k-points, the list's energies can be several meV off.", "The magnetic order is undecided, since the lowest states are too close to rank with confidence. One of them has opposed spins and no net moment, and the values are for another. The pairs that O bridges at over 140° are Co–O–Co at 3.76 Å (145°).", "This is the lowest state found from ten collinear starts. The list's distances and energies, per Co, are from rougher runs with fewer k-points, on the structure relaxed from parallel spins. With the full k-points, and relaxed only where that promised a gain, the best other state lies 1.0 meV per Co higher. The list leaves out further states, from +22 up.", "The electrons with a U may settle in several states, and this is the lowest that a search found in this cell.", "It isn't a half-metal: the minority spin has a gap of 0.74 eV, but the Fermi level lies 0.10 eV below it.", "The crystal comes out as a metal with its U, which suits insulators: a U favours moments, and an order of charges or orbitals that would open a gap can be missed."]}}